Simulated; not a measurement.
{"formula": "Hf3Ru4Sb", "space_group": "R-3m", "property": "Mössbauer parameters", "of": {"nucleus": "99Ru"}, "method": {"name": "r²SCAN", "program": "dft", "known_error": "In our tests its isomer shifts missed 11 measured ones by 0.06 mm/s on average, of a range of 1.9."}, "notes": ["The parameters are for atoms at rest. Velocities are for the γ ray of 89.4 keV. The coupling is eQVzz, for the excited level's tabulated quadrupole moment Q of +231 mb (Stone, IAEA, INDC(NDS)-0833, 2021). A site's number counts its element's sites in the structure's order.", "The hyperfine field rests on the calculated magnetic order, leaves out its orbital and dipolar parts, which can be as large, and isn't given as a value. In our tests on two oxides, with parallel spins, it was 0.9 and 2.9 times the measured one.", "The isomer shift is against Ru metal, from the density at the nucleus by a straight line that is fitted to the measured shifts of 11 sites. Four of those are complex ions, which we calculated in salts of our own choice. We haven't compared this nucleus's calculated couplings with measured ones.", "Spin–orbit coupling is left out, which can move the gradients at and beside Hf and Sb. In our tests it moved some heavy elements' by next to nothing, and Bi's in Bi₂Se₃ by over half.", "The gradients are those of the magnetic state, whose order, uneven filling of the orbitals or slight distortion can give a site a gradient or an asymmetry that the structure's symmetry forbids.", "The remaining notes are on the crystal's structure and ground state.", "The magnetic orders were compared without spin–orbit coupling, which is strong on Ru, and can change which is lowest."], "caution": "The crystal's structure or ground state is in some doubt; see the notes after the results.", "values": {"sites": {"Ru1": {"isomer_shift_mm_per_s": -0.49, "quadrupole_coupling_mm_per_s": 0.05, "Vzz_1e21_V_per_m2": 0.71, "asymmetry": 0, "Vzz_axis": "along c (towards a neighbouring Hf)", "contact_hyperfine_field_T": null}, "Ru2": {"isomer_shift_mm_per_s": -0.25, "quadrupole_coupling_mm_per_s": 0.0, "Vzz_1e21_V_per_m2": 0.042, "asymmetry": 0, "Vzz_axis": "along c (along its bonds to Hf and Sb)", "contact_hyperfine_field_T": null}}, "mean_isomer_shift_mm_per_s": -0.37}, "structure": {"cell": {"a": 4.548, "c": 22.47}, "sites": [["Hf", "3a", 0, 0, 0], ["Hf", "6c", 0, 0, 0.2487], ["Ru", "6c", 0, 0, 0.1225], ["Ru", "6c", 0, 0, 0.3737], ["Sb", "3b", 0, 0, 0.5]], "relaxed_in": "r²SCAN", "starting_structure": "a guess, made by putting other elements into another crystal's structure, and relaxing or resizing it with learned potentials"}, "ground_state": {"method": "r²SCAN", "program": "dft", "energy_above_hull_meV_per_atom": 37, "magnetic_order": "ferromagnetic"}, "notes_on_the_results": {"notes": ["At Ru1 the calculation gives a contact hyperfine field of −9.4 T, counted as positive along the crystal's net spin moment.", "At Ru2 the calculation gives a contact hyperfine field of −7.5 T, counted as positive along the crystal's net spin moment.", "By Löwdin's projections, Ru1's d orbitals hold 7.57 electrons, and dxy + dx²−y² − (dxz + dyz)/2 − dz² is +0.03, with z along the axis of Vzz; Ru2's d orbitals hold 7.43 electrons, and dxy + dx²−y² − (dxz + dyz)/2 − dz² is 0.00, with z along the axis of Vzz. These counts move charge from anions to cations, so they compare only between sites with like neighbours, and to about 0.03 electron. A positive imbalance makes Vzz more positive, but uneven p orbitals, which aren't counted, often outweigh it.", "The remaining notes are on the crystal's structure and ground state.", "DFT often gives a metal weak moments that the real one lacks, so this one's may not be real."]}, "run_times": {"this_property": ["r²SCAN single point with electric field gradients, 2 runs (8 atoms, spin-polarised): 41 s (1,372 k-points) and 62 s (2,916 k-points) on 16 vCPUs (AMD EPYC).", "r²SCAN single point (8 atoms, 864 k-points, spin-polarised): 38 s on 16 vCPUs (AMD EPYC).", "Together these used 38 vCPU-minutes."]}}